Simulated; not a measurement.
{"formula": "Na3Np2HfS6", "space_group": "C2/m", "property": "band gap", "method": {"name": "HSE06, without phonons or spin–orbit coupling", "program": "dft", "known_error": "In our tests HSE06 left no gap in two magnets that are measured to have one of about 1 eV or more."}, "notes": ["The calculation keeps the crystal's symmetry, so it could miss a gap that needs orbitals or charges to order, or atoms to pair.", "The remaining notes are on the crystal's structure and ground state.", "A partly filled 5f shell has several states in r²SCAN, and a calculation can end in one that is up to 0.1 eV per atom above the lowest, with another gap and another ranking of the magnetic orders. In our tests, r²SCAN's volumes for metals with moments on uranium, plutonium or americium ran from 6% too small to 15% too large.", "The ground state's moments on neptunium are the spins alone, without the orbital moments that spin–orbit coupling brings. The real moments on neptunium, and their order, may be quite different, and in many such metals they vanish.", "r²SCAN can give a metal moments that are too large, or that the real one lacks, and can choose the wrong order."], "caution": "The crystal's structure or ground state is in some doubt; see the notes after the results.", "values": {"band_gap_eV": 0.0}, "structure": {"cell": {"a": 6.802, "b": 11.825, "c": 7.029, "beta": 109.03}, "sites": [["Na", "2a", 0, 0, 0], ["Na", "4g", 0, 0.332, 0], ["Np", "4h", 0, 0.167, 0.5], ["Hf", "2d", 0, 0.5, 0.5], ["S", "4i", 0.2654, 0, 0.7273], ["S", "8j", 0.232, 0.345, 0.7302]], "relaxed_in": "r²SCAN", "starting_structure": "a calculated one from the Alexandria database"}, "ground_state": {"method": "r²SCAN", "program": "dft", "energy_above_hull_meV_per_atom": 37, "band_gap_eV": 0.0, "band_gap_with_spin_orbit_eV": 0.0, "magnetic_order": "antiferromagnetic"}, "notes_on_the_results": {"notes": ["The remaining notes are on the crystal's structure and ground state.", "The ground state's Fermi level lies about 0.4 eV above a gap of about 0.7 eV, with 2 electrons between them for every 24 atoms. DFT can miss strong correlation in the 5f bands of neptunium, so the real states at the Fermi level may be quite different.", "Spin–orbit coupling takes the ground state's density of states at the Fermi level from 0.31 to 0.42 per eV per atom."]}, "run_times": {"this_property": ["HSE06 single point with band energies, 2 runs (24 atoms, 36 k-points, bands at 9 k-points, spin-polarised): 34 to 36 min each on 32 vCPUs (Intel Xeon).", "PBEsol+U single point, with its SCF unconverged (24 atoms, 9 k-points, spin-polarised): 85 s on 4 vCPUs (Intel Xeon).", "PBEsol+U single point, 3 runs (24 atoms, 9 k-points, spin-polarised): 19 s to 9.2 min each on 4 vCPUs (Intel Xeon), summing to 13 min.", "PBEsol+U search for the lowest filling of the orbitals (24 atoms, 9 k-points, spin-polarised, light settings): 4.0 min on 4 vCPUs (Intel Xeon).", "Together these used 39 vCPU-hours."]}}